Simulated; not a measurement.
{"step": "a step that breaks N136–H246, Si190–O245 and O245–H247 and forms Si189–H247 and O245–H246, which the search gave in place of Si• + H₂O → Si–OH + H", "site": "a dangling bond on Si, backed by three Si (a centre of the Pb family)", "place": "0.8 Å into the Si from interface 1, Si(001) under Si₂N₂O", "stack": "Si₂N₂O on Si(001)", "model": "The clean cell has 244 atoms and is 11.5 × 11.5 Å in the plane. It repeats 18 Å of Si and 10 Å of amorphous Si₂N₂O, with no vacuum. In the plane the Si has r²SCAN's lattice constant (a = 5.444 Å). The film is one small, fully bonded network of about 2.9 g/cm³, which stands in for the glass. The channel's atoms with one, two and three bonds to O or N number 2, 6 and 1 at interface 1, and 2, 6 and 1 at interface 2. The cell is one of 48 networks that were annealed by switching bonds under a model of springs, with eight H atoms on chosen sorts of site. The learned potential PET-MAD relaxed the lowest, and r²SCAN chose among eight for a low energy, a clean gap, a small field in the channel and a usual density. The first choice broke bonds as it aged, and this is a later one. The cell was aged until 47 anneals and pushes with PET-MAD proposed nothing that r²SCAN put 0.01 eV lower. r²SCAN then relaxed its atoms and its period. A real interface has many local structures, and this is only one.", "method": "Plane-wave PAW DFT in our DFT code, with waves that fade out about a cutoff of 510 eV and end at 561, the one k-point (¼, ¼, ¼) and 0.01 eV of Gaussian smearing. A model of springs sketched routes for this step, with its possible partners and the sides from which they meet. PET-MAD and another learned potential followed those, and proposed 7 routes. The meta-GGA r²SCAN took a single point at each one's top, and relaxed the ends of each, with all atoms free in a fixed lattice. It ran a climbing-image nudged elastic band of five inner images on 2 of them, and the one with about the lowest top is given, with a preference for the named bonds and for low ends. The screened hybrid HSE06 then relaxed that route's ends and band again. The values in the double range-separated hybrid HISS and the long-range corrected hybrid LC-ωPBE are single points on HSE06's structures. The values in r²SCAN+rVV10 and the GGA RPBE are single points on r²SCAN's structures. The periodic images of each stage's fitted dipole are removed by this study's own model of layered dielectrics. Every functional's start, top and end were solved with a search for lower electronic states. This is one step at one site of one model, and another mechanism can be lower. The energies have no vibrations, tunnelling or temperature.", "known_errors": "Against 10 measured activation energies of H₂'s reaction with dangling bonds and of the H's loss, with zero-point terms, HSE06 was 0.35 eV off on average (16% of their size). That missed our marks, but beat predicting no change between like cases. The others' mean misses were: HISS 0.36 eV (17%), r²SCAN 0.39 eV (18%). At the Si and Ge of a channel, its barriers counted from H₂ in the gas were on average 0.33 eV too low (21%), and its energies to free an H atom 0.48 eV too high (18%). Some of the measured barriers count from H₂ dissolved in the oxide, which could move that first error by 0.1 eV (6%) either way. Those are all in Si, SiGe, SiC or SiO₂, and no other material's, passivant's or step's energy was checked. In 162 cases drawn at random, a wider search from another seed found a top over 0.1 eV lower in r²SCAN for 11, by up to 1.05 eV (65% of its barrier). In 124 cases, VASP's r²SCAN barrier on the same structures differed by 0.01 eV on average (0.9%). A site alone was relaxed once from the clean stack's structure, with no search for lower forms. ", "notes": ["The path was begun for the named step, so a more direct one between these ends can be much lower.", "In HSE06 and r²SCAN the step between the relaxed ends differs from its name, as N136–H246 also breaks, Si190–O245 also breaks, O245–H246 also forms and Si115–O245 is bonded at both ends.", "In HSE06 and r²SCAN the molecule has already come apart at the start, which lacks O245–H246.", "In HSE06 and r²SCAN the H that is given off ends bonded to Si189, and not as a free atom.", "In HSE06, HISS, LC-ωPBE, r²SCAN, r²SCAN+rVV10 and RPBE the start has an electron in the stack's own bands, or on atoms further from the site. Its energy then may depend on this thin cell, so no barrier or reaction energy uses it.", "In HSE06, HISS, LC-ωPBE, r²SCAN, r²SCAN+rVV10 and RPBE the end has a hole in the stack's own bands, or on atoms further from the site. Its energy then may depend on this thin cell, so no barrier or reaction energy uses it."], "conventions": "The reaction energy is the end's less the start's. Each is this route's own local minimum, with the reactants or the products side by side, and their lowest form can lie well under it. Atoms keep their numbers in the clean stack, but for added ones and the site's own H, which follow those, and z runs across the layers. Each near atom is given in one periodic image, so a bond may cross the cell's edge. An IAO charge is an atom's charge in our DFT code's intrinsic atomic orbitals.", "bonds_in_HSE06": {"broken": ["N136–H246", "Si190–O245", "O245–H247"], "formed": ["Si189–H247", "O245–H246"]}, "eV over the neutral dangling bond alone and H₂O in the gas": {"top": {"HSE06": 1.23, "HISS": 1.23, "LC-ωPBE": 1.2, "r²SCAN": 0.93, "r²SCAN+rVV10": 0.71, "RPBE": 1.72}}, "paths": {"HSE06": {"distance_along_it_angstrom": [0.0, 1.3, 1.96, 2.88, 3.87, 4.86, 6.1], "uncorrected_energy_eV": [0.0, 0.01, 0.03, 0.0, 0.36, 1.28, 0.51], "lengths_angstrom": {"N136–H246": [1.02, 1.02, 1.02, 1.02, 1.1, 1.73, 1.76], "Si189–H247": [3.24, 2.58, 2.79, 2.57, 2.69, 1.98, 1.47], "Si190–O245": [1.98, 2.27, 2.07, 2.41, 2.91, 2.79, 2.64], "O245–H246": [2.18, 2.01, 2.1, 1.95, 1.42, 0.99, 0.97], "O245–H247": [0.97, 0.97, 0.96, 0.97, 0.96, 1.27, 2.42]}}, "r²SCAN": {"distance_along_it_angstrom": [0.0, 0.86, 1.67, 2.34, 3.09, 3.82, 4.5], "uncorrected_energy_eV": [0.0, 0.06, 0.21, 0.65, 1.19, 0.41, 0.21], "lengths_angstrom": {"Si115–O245": [1.8, 1.73, 1.7, 1.79, 1.74, 1.64, 1.66], "N136–H246": [1.02, 1.02, 1.03, 1.39, 1.7, 1.75, 1.82], "Si189–H247": [3.16, 2.75, 2.76, 2.65, 2.0, 1.47, 1.47], "Si190–O245": [1.99, 2.31, 2.82, 2.9, 2.8, 2.77, 2.65], "O245–H246": [2.18, 2.03, 1.69, 1.12, 1.0, 0.97, 0.98], "O245–H247": [0.97, 0.96, 0.96, 0.97, 1.25, 2.05, 2.41]}}}, "hydrogen's_vibrations_in_r²SCAN": {"moving_atoms_with_all_others_held": ["H246", "H247"], "harmonic_modes_per_cm": {"start": [496, 1013, 1095, 1116, 3234, 3531], "top": ["526i", 670, 859, 1017, 1317, 2870], "end": [465, 801, 1064, 1104, 2215, 3391]}, "zero_point_energy_to_add_eV": {"barrier": {"H": -0.233, "D": -0.164}, "reverse_barrier": {"H": -0.143, "D": -0.101}, "reaction_energy": {"H": -0.09, "D": -0.063}}}, "electrons_in_HSE06": {"gap of Si, eV": 1.13, "start": {"iao_charges": {"O245": -0.75, "H246": 0.32, "H247": 0.41, "Si115": 0.36}, "hirshfeld_spins": {"Si115": 0.04, "Si93": 0.02, "Si85": 0.02, "Si100": 0.02}}, "top": {"iao_charges": {"O245": -0.7, "H246": 0.38, "H247": 0.16, "Si115": 0.44}, "hirshfeld_spins": {"Si189": 0.25, "H247": 0.24, "O245": 0.13, "O237": 0.07}}, "end": {"iao_charges": {"O245": -0.81, "H246": 0.38, "H247": -0.18, "Si115": 0.55}, "hirshfeld_spins": {"Si104": 0.04, "Si108": 0.04, "Si103": 0.04, "Si112": 0.04}}}, "ends_in_HSE06": {"start": [{"atom": "O245", "bonds_angstrom": {"H247": 0.968, "Si115": 1.789, "Si190": 1.979}, "bond_angles_degrees": [99.6, 104.6, 140.0]}, {"atom": "H246", "bonds_angstrom": {"N136": 1.021}}, {"atom": "H247", "bonds_angstrom": {"O245": 0.968}}, {"atom": "Si115", "bonds_angstrom": {"O245": 1.789, "Si100": 2.357, "Si106": 2.428, "Si118": 2.477}, "bond_angles_degrees": [98.5, 104.5, 107.4, 111.2, 113.2, 119.7]}], "end": [{"atom": "O245", "bonds_angstrom": {"H246": 0.975, "Si115": 1.648}, "bond_angles_degrees": [109.7]}, {"atom": "H246", "bonds_angstrom": {"O245": 0.975}}, {"atom": "H247", "bonds_angstrom": {"Si189": 1.471}}, {"atom": "Si115", "bonds_angstrom": {"O245": 1.648, "Si100": 2.342, "Si118": 2.429, "Si106": 2.471}, "bond_angles_degrees": [98.3, 103.1, 103.4, 114.4, 118.0, 119.2]}]}, "near_atoms_in_HSE06_angstrom": {"start": {"H247": [-0.81, -0.3, -0.94], "O245": [-1.35, 0.3, -0.39], "H246": [-2.62, 1.38, 1.01], "Si189": [1.97, -0.43, 0.73], "O237": [1.72, 0.86, -0.2], "N161": [1.03, -0.12, 2.25], "O239": [-1.22, -1.38, 1.75], "O236": [-2.03, -1.94, -0.64], "Si115": [-1.63, 1.73, -1.43], "Si190": [-2.36, -1.04, 0.66], "N128": [2.18, -1.97, -0.09], "Si196": [-0.48, -0.53, 2.9], "Si100": [0.23, 1.5, -2.85], "N136": [-3.11, 0.55, 1.34], "O224": [-1.3, 0.9, 3.1], "N146": [3.6, -0.59, 1.29], "Si103": [0.12, -2.77, -2.77], "Si117": [-1.95, -3.26, -1.58], "Si112": [2.07, -3.09, -1.44], "Si93": [0.18, -0.66, -4.01], "Si177": [-2.91, 0.65, 3.16], "Si118": [-1.55, 3.87, -0.18], "Si106": [-3.54, 1.23, -2.84], "Si184": [-4.78, 0.62, 0.81], "H178": [-3.65, 1.83, 3.59], "N137": [-5.03, 2.06, -0.07], "H174": [-3.4, 4.01, 1.3], "N173": [-3.06, 4.45, 0.45]}, "top, those over 0.1 Å from the start": {"H247": [0.0, 0.0, 0.0], "O245": [-0.94, 0.84, -0.13], "H246": [-1.6, 0.88, 0.62], "Si189": [1.82, -0.44, 0.64], "O237": [2.0, 0.97, -0.18], "O239": [-1.23, -1.49, 1.8], "O236": [-2.07, -1.67, -0.66], "Si115": [-1.48, 1.85, -1.43], "Si190": [-2.51, -1.26, 0.83], "Si100": [0.33, 1.54, -2.87], "N136": [-3.1, 0.34, 1.28], "N146": [3.5, -0.61, 1.28], "Si117": [-1.96, -3.07, -1.54], "Si177": [-2.95, 0.58, 3.02], "Si118": [-1.54, 3.99, -0.27], "Si106": [-3.45, 1.23, -2.78], "H178": [-3.71, 1.76, 3.42], "H174": [-3.41, 4.03, 1.18], "N173": [-3.06, 4.52, 0.37]}, "end, those over 0.1 Å from the start": {"H247": [0.41, -0.92, 0.11], "O245": [-1.14, 0.93, -0.09], "H246": [-1.75, 1.13, 0.65], "Si189": [1.73, -0.52, 0.61], "O237": [1.96, 0.94, -0.15], "N161": [0.97, -0.09, 2.35], "O239": [-1.28, -1.43, 1.84], "O236": [-2.08, -1.63, -0.67], "Si115": [-1.52, 1.86, -1.39], "Si190": [-2.49, -1.16, 0.82], "N128": [2.45, -2.04, -0.33], "N136": [-3.18, 0.37, 1.35], "O224": [-1.41, 0.89, 3.17], "N146": [3.42, -0.64, 1.33], "Si117": [-1.94, -3.03, -1.51], "Si112": [2.16, -3.19, -1.52], "Si177": [-3.0, 0.6, 3.07], "Si118": [-1.54, 4.02, -0.29], "H178": [-3.8, 1.73, 3.51], "H174": [-3.44, 4.05, 1.13], "N173": [-3.06, 4.56, 0.34]}}, "other_routes_in_r²SCAN": ["Its start relaxed to the end's bonds, or most of the way.", "Its top lies 0.08 eV over the given one's, and in it Si116–N173 also forms.", "Its start relaxed to the end's bonds, or most of the way."], "run_times": ["r²SCAN relaxation in our DFT code (244 atoms): 43 s on 16 vCPUs (AMD EPYC).", "r²SCAN single point with a search for lower states in our DFT code, 2 runs (243 to 244 atoms): 87 to 503 s each on 16 vCPUs (AMD EPYC, Intel Xeon).", "sketches of the reaction's routes from a model of springs: 3 s on 2 vCPUs (AMD EPYC).", "searches for saddles and their ends with a learned potential, and not DFT (246 atoms): 83 s on one shared H100.", "r²SCAN single point in our DFT code, 7 runs (246 atoms): 58 to 261 s each on 16 vCPUs (AMD EPYC, AMD EPYC 9755, Intel Xeon, Intel Xeon 6975P-C).", "r²SCAN relaxation of a reaction's end in our DFT code, 18 runs (243 to 246 atoms): 150 to 675 s each on 16 vCPUs (AMD EPYC, Intel Xeon).", "search of the reaction's routes with the learned potential PET-MAD (246 atoms): 1,010 s on 16 vCPUs (AMD EPYC).", "r²SCAN elastic band in our DFT code, 2 runs (246 atoms): 3,243 to 5,204 s each on 16 vCPUs (AMD EPYC, AMD EPYC 9755).", "r²SCAN single point with a search for lower states in our DFT code, 3 runs (246 atoms): 13 to 16 s each on one H100.", "HSE06 relaxation in our DFT code (244 atoms): 251 s on 16 vCPUs (AMD EPYC).", "HSE06 single point with a search for lower states in our DFT code (244 atoms): 364 s on 32 vCPUs (AMD EPYC).", "HSE06 relaxation of a reaction's end in our DFT code, 3 runs (243 to 246 atoms): 23 to 28 s each on one H100.", "HSE06 elastic band in our DFT code (246 atoms): 301 s on one H100.", "HSE06 single point with a search for lower states in our DFT code, 4 runs (243 to 246 atoms): 28 to 46 s each on one H100.", "HISS single point with a search for lower states in our DFT code, 4 runs (243 to 246 atoms): 43 to 74 s each on one H100.", "HISS single point with a search for lower states in our DFT code (244 atoms): 365 s on 32 vCPUs (AMD EPYC).", "RPBE single point with a search for lower states in our DFT code, 3 runs (246 atoms): 11 to 20 s each on one H100.", "RPBE single point with a search for lower states in our DFT code, 2 runs (243 to 244 atoms): 56 to 398 s each on 16 vCPUs (AMD EPYC, Intel Xeon).", "r²SCAN+rVV10 single point with a search for lower states in our DFT code, 3 runs (246 atoms): 13 to 17 s each on one H100.", "r²SCAN+rVV10 single point with a search for lower states in our DFT code, 2 runs (243 to 244 atoms): 101 to 212 s each on 16 vCPUs (AMD EPYC, Intel Xeon).", "LC-ωPBE single point with a search for lower states in our DFT code, 4 runs (243 to 246 atoms): 64 to 128 s each on one H100.", "LC-ωPBE single point with a search for lower states in our DFT code (244 atoms): 57 s on one H200.", "r²SCAN displacements of hydrogen in our DFT code, 3 runs (246 atoms): 495 to 1,173 s each on 16 vCPUs (AMD EPYC, Intel Xeon)."]}